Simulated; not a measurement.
{"formula": "C18H17ClFNOS", "space_group": "P2_1", "property": "effective masses", "method": {"name": "r²SCAN+rVV10 without spin–orbit coupling or phonons, as the bare bands' conductivity masses, averaged over each edge's carriers at 300 K", "program": "The DFT code and BoltzTraP2 26.3.1"}, "notes": ["A carrier's mass is the harmonic mean over directions.", "The distance to the next band is the least at one k-point, among the states within 0.1 eV of the edge.", "A density-of-states mass gives the effective density of states at 300 K, and can lie under the conductivity mass where a band isn't parabolic.", "Values are capped at 50 mₑ. A heavier mass is only rough, and the interpolation's noise can make it far too light.", "Coordinates of k are in the reciprocal axes of the conventional cell.", "The remaining notes are on the crystal's structure and ground state.", "In a crystal of molecules, the gap in r²SCAN+rVV10 was typically 35 to 45% narrower than by G₀W₀ in our tests."], "structure": {"cell": {"a": 9.774, "b": 8.475, "c": 10.398, "beta": 111.17}, "sites": [["C", "2a", -0.006, 0, 0.2584], ["C", "2a", 0.0349, 0.8037, 0.4838], ["C", "2a", 0.1023, 0.3099, 0.6222], ["C", "2a", 0.1213, 0.4093, 0.7337], ["C", "2a", 0.1318, 0.9942, 0.3647], ["C", "2a", 0.1502, 0.8949, 0.478], ["C", "2a", 0.1645, 0.0925, 0.991], ["C", "2a", 0.1779, 1.0017, 0.8846], ["C", "2a", 0.2233, 0.6128, 0.2774], ["C", "2a", 0.2369, 0.4889, 0.3898], ["C", "2a", 0.2467, 0.1713, 0.2429], ["C", "2a", 0.2581, 0.0695, 0.127], ["C", "2a", 0.2864, 0.8881, 0.9156], ["C", "2a", 0.3727, 0.4065, 0.1776], ["C", "2a", 0.3732, 0.2909, 0.2913], ["C", "2a", 0.3692, 0.3868, 0.4125], ["C", "2a", 0.3687, 0.9564, 0.1558], ["C", "2a", 0.3828, 0.8659, 0.0504], ["H", "2a", 0.0243, 0.5738, 0.8312], ["H", "2a", 0.0524, 0.7262, 0.5714], ["H", "2a", 0.081, 0.1837, 0.9675], ["H", "2a", 0.1069, 1.0189, 0.778], ["H", "2a", 0.1252, 0.6844, 0.2587], ["H", "2a", 0.1926, 0.2392, 0.6168], ["H", "2a", 0.138, 0.416, 0.3586], ["H", "2a", 0.1444, 0.2382, 0.2022], ["H", "2a", 0.2272, 0.4167, 0.8169], ["H", "2a", 0.2567, 0.8895, 0.5608], ["H", "2a", 0.248, 0.5476, 0.4865], ["H", "2a", 0.3177, 0.6926, 0.3116], ["H", "2a", 0.3481, 0.0417, 0.4223], ["H", "2a", 0.3798, 0.3425, 0.0893], ["H", "2a", 0.4447, 0.9377, 0.2603], ["H", "2a", 0.4682, 0.484, 0.2164], ["H", "2a", 0.4778, 0.2266, 0.326], ["O", "2a", 0.4763, 0.392, 0.5194], ["N", "2a", 0.2487, 0.0868, 0.3649], ["S", "2a", 0.2081, 0.5243, 0.1146], ["Cl", "2a", 0.4794, 0.2269, 0.9152], ["F", "2a", 0.3001, 0.7984, 0.8144]], "relaxed_in": "r²SCAN+rVV10", "starting_structure": "a measured one from the Crystallography Open Database"}, "values": {"electron_mass_mₑ": 7.0, "electron_masses_by_direction_mₑ": {"along [101]": 3.6, "along b": 7.0, "at 4° from [10−1]": "over 50"}, "electron_density_of_states_mass_mₑ": 6.3, "effective_density_of_conduction_states_at_300_K_per_cm3": 4e+20, "conduction_bottom_at": "Γ", "distance_to_the_next_conduction_band_eV": 0.0, "hole_mass_mₑ": 14, "hole_masses_by_direction_mₑ": {"along b": 7.2, "along a": 17, "normal to the ab plane": "over 50"}, "hole_density_of_states_mass_mₑ": 7.7, "effective_density_of_valence_states_at_300_K_per_cm3": 5.4e+20, "valence_top_at": "zone-boundary point k = (0.5, 0, 0)", "distance_to_the_next_valence_band_eV": 0.0}, "ground_state": {"method": "r²SCAN+rVV10", "program": "dft", "energy_above_hull_meV_per_atom": 222, "magnetic_order": "none"}, "notes_on_the_results": {"notes": ["Electrons, whose edge lies at Γ: 3.63 mₑ along [101], 7.04 along b and 100 at 4° from [10−1], with a harmonic mean of 7.01. Their density-of-states mass, with all bands and valleys, is 6.31 mₑ. At the edge's own wavevector, the next band lies 0.19 eV higher. Among the states within 0.1 eV of the edge, that vertical distance falls to zero.", "Holes, whose edge lies at the zone-boundary point k = (0.5, 0, 0): 7.22 mₑ along b, 16.6 along a and 120 normal to the ab plane, with a harmonic mean of 14.5. Their density-of-states mass, with all bands and valleys, is 7.69 mₑ. At the edge's own wavevector, the next band lies 0.18 eV lower. Among the states within 0.1 eV of the edge, that vertical distance falls to zero.", "The remaining notes are on the crystal's structure and ground state.", "Its volume ends 6% smaller than in the measured structure from which it began. The calculation leaves out thermal and zero-point expansion."], "on_the_method": {"known_error": "We have no test on crystals of molecules or on bands as narrow as its electrons' and holes', whose masses depend strongly on the functional, and whose real carriers often hop as small polarons."}}, "run_times": {"this_property": ["r²SCAN+rVV10 single point with band energies, 4 runs (80 atoms, 18 k-points): from 52 s (bands at 26 k-points) to 5.2 min (bands at 320 k-points) on 16 vCPUs (Intel Xeon), summing to 15 min.", "BoltzTraP2, band interpolation and Boltzmann transport (80 atoms, 6 bands, 161 irreducible k-points): 3 s on 4 vCPUs (Intel Xeon).", "Together these used 4.0 vCPU-hours."]}}